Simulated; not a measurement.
{"formula": "Sr3ZnO4", "space_group": "Cmmm", "property": "band gap under pressure", "method": {"name": "r²SCAN, from cells of slightly less and more volume with the shape and atoms relaxed, at 0 K", "program": "dft", "known_error": "In our tests of r²SCAN on nine mostly stiff crystals without moments, the gap's dE/d ln V was on average 1.0 eV from the measured one and its dE/dP 7 meV per GPa, though a soft crystal's error per GPa can be many times that."}, "notes": ["The remaining notes are on the crystal's structure and ground state.", "The gap in r²SCAN is typically 20 to 30% too narrow, by our tests."], "caution": "Some of these results are doubtful; see the notes after them.", "values": {"gap_slope_with_pressure_meV_per_GPa": 65.9, "gap_slope_with_log_volume_eV": -4.9, "least_direct_gap_slope_with_log_volume_eV": null, "hydrostatic_bulk_modulus_GPa": 74.3}, "structure": {"cell": {"a": 6.946, "b": 10.49, "c": 3.414}, "sites": [["Sr", "2a", 0, 0, 0], ["Sr", "4f", 0.25, 0.25, 0.5], ["Zn", "2b", 0.5, 0, 0], ["O", "4h", 0.2903, 0, 0.5], ["O", "4i", 0, 0.2312, 0]], "relaxed_in": "r²SCAN", "starting_structure": "a guess, made by putting other elements into a known structure and scaling its cell"}, "ground_state": {"method": "r²SCAN", "program": "dft", "energy_above_hull_meV_per_atom": 192, "band_gap_eV": 2.54, "magnetic_order": "none"}, "notes_on_the_results": {"notes": ["With 2% less and more volume (steps of 0.02 in ln V), and the shape and atoms relaxed, the pressure changes by +1.55 and −1.42 GPa, which is a bulk modulus of 74.3 GPa. Each 1% of volume changes a by 0.13%, b by 0.88% and c by −0.01%.", "The r²SCAN gap changes by +99 meV when squeezed and by −97 meV when stretched, so dE/d ln V is −4.90 eV and dE/dP is 65.9 meV per GPa.", "The least direct gap changes by +109 meV when squeezed and by −97 meV when stretched. Those make no single slope. The squeezed side alone gives a dE/d ln V of −5.43 eV and the stretched side −4.84, and neither counts as a result.", "A small strain leads to a lower energy, so the structure may be unstable, and these results are for it with its symmetry kept."]}, "run_times": {"this_property": ["r²SCAN relaxation in a fixed cell, 6 runs (8 atoms, 324 k-points): from 5 s (2 steps) to 12 s (3 steps) on 16 vCPUs (AMD EPYC), summing to 50 s.", "r²SCAN single point with band energies, 3 runs (8 atoms, bands at 45 k-points): from 7 s (105 k-points) to 8 s (80 k-points) on 4 vCPUs (AMD EPYC), summing to 22 s.", "Together these used 15 vCPU-minutes."]}}